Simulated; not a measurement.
{"formula": "Y4AsTe2S", "space_group": "P2/m", "property": "electric field gradients and quadrupole couplings", "method": {"name": "r²SCAN+rVV10", "program": "dft", "known_error": "In our tests on 74 crystals, 83 quadrupole couplings of various elements lay typically 10% from the measured ones, and within 25% four times in five, though small ones can be far off."}, "notes": ["The gradients are for atoms at rest. Vzz is the tensor's principal value of largest size. A coupling is the size of eQVzz/h, for the isotope's tabulated quadrupole moment Q (Stone, IAEA, INDC(NDS)-0833, 2021). A site's number counts its element's sites in the structure's order.", "Spin–orbit coupling is left out, which can move the gradients at and beside Te. In our tests it moved some heavy elements' by next to nothing, and Bi's in Bi₂Se₃ by over half."], "caution": "Some of these results are doubtful; see the notes after them.", "values": {"sites": {"Y1": {"Vzz_1e21_V_per_m2": -2.71, "asymmetry": 0.15}, "Y2": {"Vzz_1e21_V_per_m2": 2.72, "asymmetry": 0.33}, "As": {"Vzz_1e21_V_per_m2": 0.67, "asymmetry": 0.77, "Vzz_axis": "at 24° to its shortest bond (to Y)", "isotope": "75As", "quadrupole_coupling_size_MHz": 5.01, "highest_NQR_line_MHz": 2.74}, "Te1": {"Vzz_1e21_V_per_m2": 5.52, "asymmetry": 0.22}, "Te2": {"Vzz_1e21_V_per_m2": 6.2, "asymmetry": 0.4}, "S": {"Vzz_1e21_V_per_m2": 0.49, "asymmetry": 0.53, "isotope": "33S", "quadrupole_coupling_size_MHz": 0.824, "highest_NQR_line_MHz": 0.431}}}, "structure": {"cell": {"a": 7.13, "b": 4.128, "c": 7.388, "beta": 108.88}, "sites": [["Y", "2m", 0.2676, 0, 0.7906], ["Y", "2n", 0.2419, 0.5, 0.2133], ["As", "1a", 0, 0, 0], ["Te", "1f", 0, 0.5, 0.5], ["Te", "1g", 0.5, 0, 0.5], ["S", "1e", 0.5, 0.5, 0]], "relaxed_in": "r²SCAN+rVV10", "starting_structure": "a calculated one from the Alexandria database"}, "ground_state": {"method": "r²SCAN+rVV10", "program": "dft", "energy_above_hull_meV_per_atom": 29, "magnetic_order": "none"}, "notes_on_the_results": {"notes": ["At As, a coarser mesh of k-points changes the gradient by 7%.", "By Löwdin's projections, As's p orbital along the axis of Vzz holds 1.34 electrons, and the two across it 1.35 each on average. These counts move charge from anions to cations, so they compare only between sites with like neighbours, and to about 0.03 electron. In our tests an imbalance of under 0.2 electron followed the gradient poorly.", "At Y1, Y2, Te1, Te2 and S, a coarser mesh of k-points may change the gradient by up to a quarter, or by 0.04 × 10²¹ V/m² where it is small."]}, "run_times": {"this_property": ["r²SCAN+rVV10 single point with electric field gradients, 2 runs (8 atoms): 17 s (972 k-points) and 32 s (1,936 k-points) on 16 vCPUs (AMD EPYC).", "r²SCAN+rVV10 single point (8 atoms, 420 k-points): 17 s on 16 vCPUs (AMD EPYC).", "Together these used 18 vCPU-minutes."]}}